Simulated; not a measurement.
{"formula": "TmAl3", "space_group": "Pm-3m", "property": "relaxed structure and formation energy", "method": {"name": "r²SCAN", "program": "our DFT code", "known_error": "On compounds of trivalent lanthanides with 4f in the core in our tests, it missed measured volumes by 1.5% and five formation enthalpies by 0.1 eV per atom on average. Its competing phases and elements may have used one too. Put on one zero, their energies agreed within 0.13 meV per atom in nine of ten, but about one magnetic run in fifty ended in another state."}, "notes": ["A learned potential took the relaxation's first steps, and DFT finished it. No distortion of lower symmetry was looked for, except any that an order of spins or orbitals brings, so the crystal may be unstable against one.", "The hull is built from a list of measured and predicted phases of these elements, in the same method. Most of those were relaxed by a learned potential and then loosely by DFT, which in a few left the potential's cell as it was.", "The states at the Fermi level are averaged over about 0.1 eV.", "The formation energy is relative to hcp Tm (taken without spin, though weak 5d moments would lower it by about 25 meV per atom) and fcc Al.", "Tm is calculated as trivalent, with its 4f electrons held in the core, so their moment and levels are left out. Its PAW file is pslibrary's, regenerated with an added f projector that was set by agreement with VASP.", "Holding 4f in the core leaves false steps in formation energy from one lanthanide to the next. The energy above the hull mostly cancels these steps. A frozen 4f shell overstates the lanthanides' contraction. In our r²SCAN tests against measured cells, insulators' volumes were typically 2% too large with Pr or Nd and 1 to 2% too small with Dy to Tm, against 0.5% too large with Y, La or Lu."], "values": {"formation_energy_eV_per_atom": -0.454, "energy_above_hull_meV_per_atom": 0, "band_gap_eV": 0.0, "states_at_fermi_level_per_eV_per_atom": 0.28, "unenhanced_sommerfeld_coefficient_mJ_per_K2_per_mol_of_atoms": 0.66, "density_g_per_cm3": 5.62, "volume_Å3_per_atom": 18.45, "magnetic_order_without_4f_moments": "none", "dimensions_of_bonding": 3, "is_polar": false, "nearest_neighbours_Å": {"Tm–Al": 2.97}, "neighbours": {"Tm": "12 Al at 2.97 Å [cuboctahedron]", "Al": "4 Tm at 2.97 Å and 8 Al at 2.97 Å [cuboctahedron]"}, "lowest_mixture_of_other_formulas": [{"formula": "TmAl4", "space_group": "Imma", "share_of_atoms": 0.625, "formation_energy_eV_per_atom": -0.346, "structure_is_by_analogy": true}, {"formula": "TmAl2", "space_group": "Fd-3m", "share_of_atoms": 0.375, "formation_energy_eV_per_atom": -0.573, "structure_is_from": "the Materials Project"}], "energy_above_that_mixture_meV_per_atom": -23}, "measured": ["Measured: density 5.598 g/cm³ (X-ray density)."], "structure": {"cell": {"a": 4.195}, "sites": [["Tm", "1a", 0, 0, 0], ["Al", "3c", 0, 0.5, 0.5]], "relaxed_in": "r²SCAN", "before_relaxation": {"source": "a calculated one from the Materials Project", "space_group": "Pm-3m", "cell": {"a": 4.192}, "sites": [["Tm", "1a", 0, 0, 0], ["Al", "3c", 0, 0.5, 0.5]]}}, "notes_on_the_results": {"notes": ["Another structure of this formula, one built by analogy in space group P6_3/mmc, lies 3 meV per atom below the crystal, which counts as a tie, and has nearly the same volume.", "The relaxed crystal is itself among the listed phases, one from the Materials Project, and the Materials Project or the COD lists a sample in its space group.", "No moments survive from a start with parallel spins."]}, "run_times": {"relaxation_and_ground_state": ["Our DFT code, r²SCAN single point, 3 runs (4 atoms): from 5 s (500 k-points, spin-polarised, light settings) to 8 s (128 k-points, spin-polarised) on 4 vCPUs (AMD EPYC), summing to 18 s.", "Our DFT code, r²SCAN relaxation, 2 runs (4 atoms, 4 steps): 8 s (500 k-points) and 11 s (2,916 k-points) on 4 vCPUs (AMD EPYC).", "Our DFT code, r²SCAN single point with band energies (4 atoms, 686 k-points, bands at 118 k-points): 8 s on 4 vCPUs (AMD EPYC).", "Together these used 3.0 vCPU-minutes."]}}